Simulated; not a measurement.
{"formula": "CaLa5Mg6", "space_group": "Cmmm", "property": "orbital make-up of the electronic states", "method": {"name": "r²SCAN, with Löwdin's projections of the states", "program": "our DFT code", "known_error": "In our tests on 61 crystals, our DFT code and VASP agreed within 0.05 eV on a centre and 1 point on a share nine times in ten, but another choice of orbitals often changes a share by 10 to 60% of itself, and typically moves a centre by 0.1 eV, or by 0.3 for an early metal's d and 0.7 for a metal's p."}, "notes": ["Our DFT code projects the states on free atoms' orbitals, made orthogonal by Löwdin's method, and our own script averages over energy, so counts and shares are approximate.", "A shell's centre is the mean energy of the middle 80% of its filled states, over all its element's atoms, and its marks are the means around their 10% and 90% points. Its count includes its share of the bonds, so a formally empty shell has one too.", "Energies are from the Fermi level, and states are counted down to −12 eV, or −17 for La 5d. A shell may have gaps between its marks, so its centre is a mean and needn't be a level. Weight in a distant band can pull a mark far out, and the centre too.", "Densities of states are of both spins, and are converged to about 5%, except beside narrow peaks and in dips. Those at the Fermi level are averaged over about 0.1 eV, so beside a steep edge they take in its tail.", "The rest of the states lies in shells that aren't named, such as most elements' outer s, or in no orbital, as between the atoms. Most metals' empty p shells aren't projected on, so their neighbours' counts and shares take in part of that weight.", "The empty d shell of Ca is projected on for the shares, and not for the counts.", "The d shells of Ca and La are wide enough to take in part of the neighbours' states, so their weight in the filled states and at the Fermi level can be too high.", "The f shell of La is empty in the free atom, so its count is mixed in from other states, and its weight in the filled states and at the Fermi level depends much on the projection."], "caution": "The crystal's structure or ground state is in some doubt; see the notes after the results.", "structure": {"cell": {"a": 5.621, "b": 16.846, "c": 8.006}, "sites": [["Ca", "2a", 0, 0, 0], ["La", "2d", 0, 0, 0.5], ["La", "4i", 0, 0.3341, 0], ["La", "4j", 0, 0.3297, 0.5], ["Mg", "4l", 0, 0.5, 0.2513], ["Mg", "8n", 0, 0.1654, 0.2473]], "relaxed_in": "r²SCAN", "starting_structure": "a calculated one from the Alexandria database"}, "values": {"filled_shells": {"La 5d": {"electrons_per_atom": 2.8, "centre_eV": -1.09, "lower_mark_eV": -2.7, "upper_mark_eV": -0.2}, "La 4f": {"electrons_per_atom": 0.1, "centre_eV": -0.59, "lower_mark_eV": -1.7, "upper_mark_eV": -0.1}}, "states_at_the_fermi_level_per_eV_per_atom": 1.0, "mean_states_per_eV_per_atom_in_ranges_from_the_fermi_level": {"−1.5 to 0 eV": 0.88, "−0.3 to 0 eV": 0.94, "0 to 0.3 eV": 1.06, "0 to 1.5 eV": 1.03}, "shares_at_the_fermi_level_percent": {"La 5d": 65, "Ca 3d": 6, "La 4f": 6, "the rest": 23}, "states_at_the_fermi_level_per_eV_per_atom_of_its_element": {"Ca 3d": 0.72, "La 5d": 1.57, "La 4f": 0.14}}, "ground_state": {"method": "r²SCAN", "program": "our DFT code", "energy_above_hull_meV_per_atom": 10, "magnetic_order": "ferrimagnetic", "kind_of_order_is_decided_in_this_method": false}, "notes_on_the_results": {"notes": ["Within 1.5 eV of the Fermi level the density of states, per eV and atom and averaged over about 0.1 eV, is highest (1.97) at the upper end of that range. Within 1.5 eV of the Fermi level it is lowest (0.30) at the lower end of that range.", "The remaining notes are on the crystal's structure and ground state.", "The magnetic order is undecided, since a rougher run with opposed spins, which are slight within the atomic spheres, ended near or below parallel spins and wasn't followed up. DFT often gives a metal weak moments that the real one lacks, so this one's may not be real."]}, "run_times": {"this_property": ["Our DFT code, r²SCAN single point with density of states, 4 runs (12 atoms, 1,352-point k-mesh for the density of states, spin-polarised): from 2.2 min (245 k-points) to 3.7 min (700 k-points) on 16 vCPUs (AMD EPYC), summing to 12 min.", "Of these, the runs added for the analysis of the shells (methods run: r²SCAN) used 1.7 vCPU-hours.", "Of these, the runs added for the analysis of the Fermi level (methods run: r²SCAN) used 94 vCPU-minutes.", "A calculation may also rest on runs that weren't added for it."]}}